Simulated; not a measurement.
{"formula": "CdMoTeO6", "space_group": "P-42_1m", "property": "relaxed structure and ground state", "method": {"name": "rVV10", "program": "VASP 6.6.1", "in_general": "The crystal is relaxed with density functional theory in VASP, a plane-wave PAW code, using rVV10, a nonlocal van der Waals functional, with spin. DFT starts from a learned potential's guess (PET-MAD or PET-OMat) where that lies near the starting structure, and from the starting structure too where the guess goes far. A few collinear magnetic orders are tried wherever a moment survives, and the relaxation keeps the starting symmetry unless such an order lowers it. All this is at 0 K, for perfectly ordered crystals, without zero-point energy, spin–orbit coupling or a Hubbard U. VASP gives the energies, forces and stresses, and our own optimiser moves the atoms and the cell, with the stress corrected for the finite cutoff."}, "values": {"volume_Å3_per_atom": 14.46, "density_g_per_cm3": 5.51, "formation_energy_eV_per_atom": -1.665, "band_gap_eV": 2.93, "least_direct_gap_eV": 3.11, "magnetic_order": "none"}, "structure": {"cell": {"a": 5.346, "c": 9.104}, "sites": [["Cd", "2a", 0, 0, 0], ["Mo", "2c", 0, 0.5, 0.3186], ["Te", "2c", 0, 0.5, 0.7365], ["O", "4e", 0.1825, 0.6825, 0.4351], ["O", "4e", 0.2845, 0.7845, 0.7846], ["O", "4e", 0.3058, 0.8058, 0.1262]], "relaxed_in": "rVV10", "starting_structure": "a measured one from the Crystallography Open Database", "before_relaxation": {"space_group": "P-42_1m", "cell": {"a": 5.286, "c": 9.066}, "sites": [["Cd", "2a", 0, 0, 0], ["Mo", "2c", 0, 0.5, 0.314], ["Te", "2c", 0, 0.5, 0.7424], ["O", "4e", 0.1803, 0.6803, 0.4299], ["O", "4e", 0.2821, 0.7821, 0.7872], ["O", "4e", 0.309, 0.809, 0.1231]]}}, "measured": ["Measured at an unlisted temperature: a = 5.286 Å and c = 9.066 Å (Zhao et al., Journal of Materials Chemistry C, 2013; COD 7233205). The relaxed volume is 2.7% larger. In the measured cell, the relaxed fractional coordinates put every atom within 0.06 Å of its measured place."], "notes_on_the_results": {"notes": ["Relaxed CdMoTeO₆: space group P-42_1m, 18 atoms in the primitive cell, 14.46 Å³ per atom, 5.51 g/cm³", "Neighbours: Cd has 8 O (4 at 2.25 and 4 at 2.74 Å). Mo has 4 O (2 at 1.74 and 2 at 1.88 Å) [MoO₄ tetrahedron, angles 105 to 120°]. Te has 4 O (2 at 1.93 and 2 at 2.19 Å, the nearest two 99° apart). O1 has 1 Mo at 1.74 Å. O2 has 1 Mo at 1.88 Å, 1 Te at 2.19 Å (Mo–O–Te 139°) and 2 Cd at 2.74 Å. O3 has 1 Te at 1.93 Å and 2 Cd at 2.25 Å. The shortest Cd–Cd distance is 3.78 Å and Cd–Mo 3.94 Å.", "The strongest bonds, judged by their lengths, form layers, and the shortest contact between those is O–O at 3.01 Å.", "Formation energy: −1.665 eV per atom, from hcp Cd (space group P6_3/mmc), bcc Mo (space group Im-3m), trigonal Te (space group P3_121) and O₂ molecules.", "Magnetism: no moments survive from a start with parallel spins.", "Band gap (rVV10): 2.93 eV, indirect, from Γ to a point near k = (0.45, 0, 0.48). The least direct gap is 3.11 eV, at a point near k = (0.41, 0.06, 0.5). Here k is in the reciprocal axes of the conventional cell."]}, "run_times": {"this_calculation": ["VASP, rVV10 single point (18 atoms, 16 k-points, spin-polarised, light settings): 53 s on 32 vCPUs (AMD EPYC).", "The learned potential PET-OMat, finite-difference Hessian to precondition DFT's relaxation, 2 runs (18 atoms): 10 to 12 s each on 4 vCPUs (AMD EPYC).", "VASP, rVV10 relaxation, 2 runs (18 atoms): 2.2 min (16 k-points, 5 steps) and 3.0 min (72 k-points, 3 steps) on 32 vCPUs (AMD EPYC).", "VASP, rVV10 single point with band energies (18 atoms, 36 k-points, bands at 94 k-points): 2.9 min on 32 vCPUs (AMD EPYC).", "Together these used 4.8 vCPU-hours."]}}